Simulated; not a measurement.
{"formula": "CeThN2Te", "space_group": "I4mm", "property": "electric field gradients and quadrupole couplings", "method": {"name": "r²SCAN", "program": "dft", "known_error": "In our tests on 74 crystals, 83 quadrupole couplings of various elements lay typically 10% from the measured ones, and within 25% four times in five, though small ones can be far off."}, "notes": ["The gradients are for atoms at rest. Vzz is the tensor's principal value of largest size. A coupling is the size of eQVzz/h, for the isotope's tabulated quadrupole moment Q (Stone, IAEA, INDC(NDS)-0833, 2021).", "Spin–orbit coupling is left out, which can move the gradients at and beside Ce, Th and Te. In our tests it moved some heavy elements' by next to nothing, and Bi's in Bi₂Se₃ by over half.", "We haven't compared a gradient at Th with measurement, so the known error doesn't cover it.", "The remaining notes are on the crystal's structure and ground state.", "With spin–orbit coupling a gap in r²SCAN is usually too narrow, so it needn't be nearer the real one than the gap without."], "caution": "Some of these results are doubtful; see the notes after them.", "structure": {"cell": {"a": 4.054, "c": 12.987}, "sites": [["Ce", "2a", 0, 0, 0], ["Th", "2a", 0, 0, 0.3276], ["N", "4b", 0, 0.5, 0.4174], ["Te", "2a", 0, 0, 0.6645]], "relaxed_in": "r²SCAN", "starting_structure": "a calculated one from the Alexandria database"}, "values": {"sites": {"Ce": {"Vzz_1e21_V_per_m2": 17.3, "asymmetry": 0.0}, "Th": {"Vzz_1e21_V_per_m2": 29.3, "asymmetry": 0.0, "isotope": "229Th", "quadrupole_coupling_size_MHz": 2207, "highest_NQR_line_MHz": 662}, "N": {"Vzz_1e21_V_per_m2": -0.7, "asymmetry": 0.92, "Vzz_axis": "at right angles to c", "isotope": "14N", "quadrupole_coupling_size_MHz": 0.347, "highest_NQR_line_MHz": 0.34}, "Te": {"Vzz_1e21_V_per_m2": -0.86, "asymmetry": 0.0}}}, "ground_state": {"method": "r²SCAN", "program": "dft", "energy_above_hull_meV_per_atom": 5, "magnetic_order": "none"}, "notes_on_the_results": {"notes": ["By Löwdin's projections, N's p orbital along the axis of Vzz holds 1.34 electrons, and the two across it 1.33 each on average. These counts move charge from anions to cations, so they compare only between sites with like neighbours, and to about 0.03 electron. In our tests an imbalance of under 0.2 electron followed the gradient poorly.", "Where the asymmetry is near 1, Vzz's sign and axis say little.", "The remaining notes are on the crystal's structure and ground state.", "Without spin–orbit coupling, a narrow gap in r²SCAN of a compound of Sb, Te, Hg or Tl can be too wide as well as too narrow."]}, "run_times": {"this_property": ["r²SCAN single point with electric field gradients (5 atoms, 400 k-points): 30 s on 4 vCPUs (Intel Xeon).", "r²SCAN single point (5 atoms, 400 k-points): 35 s on 4 vCPUs (Intel Xeon).", "Together these used 4.3 vCPU-minutes."]}}